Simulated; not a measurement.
{"formula": "Ba3Ge6O12N2", "space_group": "P-3", "property": "electronic permittivity and Born charges", "method": {"name": "HSE06 perturbation theory, with the ions held, on the structure from r²SCAN", "program": "dft", "known_error": "In our tests of HSE06 on 19 crystals without moments, the electronic permittivity was typically 2% from the measured one, and at worst 35% too low."}, "notes": ["The indices and the reflectance, at normal incidence, hold well below the gap and above the vibrations, and the polarisability is by Clausius and Mossotti's relation. A single permittivity is a mean over directions, and the single index and the reflectance follow from the mean electronic permittivity. The principal indices are listed lowest first, and the birefringence is their spread.", "Tensors have x along a and y in the plane of a and b, and a Born tensor is that of the atom at its site's listed position, with a row for each direction of the field. An element's sites are numbered in the structure's order.", "The structure's stability wasn't tested in HSE06.", "The remaining notes are on the crystal's structure and ground state.", "The gap in r²SCAN is typically 20 to 30% too narrow, by our tests."], "values": {"electronic_permittivity": 3.19, "refractive_index": 1.78, "principal_refractive_indices": [1.78, 1.787, 1.787], "birefringence": 0.007, "reflectance_below_the_gap": 0.079, "electronic_polarisability_Å3_per_formula_unit": 35.0, "electronic_permittivity_tensor": [[3.2, 0, 0], [0, 3.2, 0], [0, 0, 3.17]], "born_charges_e": [{"site": "Ba1", "mean": 2.76, "tensor": [[2.9, 0.19, 0], [-0.19, 2.9, 0], [0, 0, 2.48]]}, {"site": "Ba2", "mean": 2.71, "tensor": [[2.64, -0.04, 0], [0.04, 2.64, 0], [0, 0, 2.84]]}, {"site": "Ge", "mean": 3.16, "tensor": [[3.3, 0.08, 0.32], [0.12, 3.32, 0.12], [-0.3, 0.11, 2.86]]}, {"site": "O1", "mean": -1.93, "tensor": [[-2.32, -0.7, -0.6], [-0.67, -1.82, -0.4], [-0.38, -0.36, -1.65]]}, {"site": "O2", "mean": -1.84, "tensor": [[-1.73, -0.09, 0.16], [-0.11, -1.78, 0.16], [0.19, 0.16, -2.02]]}, {"site": "N", "mean": -2.25, "tensor": [[-2.56, 0.04, 0], [-0.04, -2.56, 0], [0, 0, -1.64]]}]}, "structure": {"cell": {"a": 7.774, "c": 6.648}, "sites": [["Ba", "1a", 0, 0, 0], ["Ba", "2d", "1/3", "2/3", 0.1062], ["Ge", "6g", 0.1624, 0.4035, 0.6176], ["O", "6g", 0.0218, 0.3168, 0.3913], ["O", "6g", 0.0469, 0.3571, 0.8454], ["N", "2d", "1/3", "2/3", 0.5621]], "relaxed_in": "r²SCAN", "starting_structure": "a guess, made by putting other elements into another crystal's structure, and relaxing or resizing it with learned potentials"}, "ground_state": {"method": "r²SCAN", "program": "dft", "energy_above_hull_meV_per_atom": 0, "magnetic_order": "none"}, "run_times": {"this_property": ["HSE06 single point (23 atoms, 9 k-points): 13 s on 16 vCPUs (AMD EPYC).", "HSE06 DFPT permittivity and Born charges with their ground state (23 atoms, 9 k-points, further k-points of its own for the field's response): 58 s on 16 vCPUs (AMD EPYC).", "Together these used 19 vCPU-minutes."]}}